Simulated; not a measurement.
{"material": "amorphous Al₅₇Si₃₃Y₁₀ oxide", "nominal_atomic_percent": {"Al": 21.39, "O": 62.48, "Si": 12.38, "Y": 3.75}, "how_its_cells_were_made": "The learned potential PET-MAD-S 1.6 cooled 6 melts of about 100 atoms (starting temperature 3800 to 4200 K) at 84 to 92 K/ps, with its pressure corrected to DFT's, to 45% of their starting temperature, and then to 300 K in a few ps. VASP, in r²SCAN+rVV10 without spin, then relaxed each glass's atoms and volume at 0 K. Springs kept the hot anions from pairing. So fast a quench leaves more disorder than a real glass has, and the composition may really crystallise or unmix.", "cell": "Number 2 of 6. One cell's values scatter about the glass's.", "atoms_in_the_cell": {"Al": 21, "O": 62, "Si": 13, "Y": 3}, "structure": {"method": "A learned potential's quench, last relaxed in r²SCAN+rVV10 by our DFT code.", "cubic_cell_side_angstrom": 10.584, "positions_angstrom": {"Al": [[5.75, 8.12, 0.1], [8.73, 0.5, 1.33], [0.95, 9.93, 5.4], [6.37, 5.21, 8.97], [1.1, 0.72, 2.77], [4.23, 6.75, 8.45], [2.17, 6.29, 4.0], [7.66, 3.12, 0.8], [8.58, 5.17, 4.91], [5.92, 0.74, 10.13], [1.95, 4.47, 1.9], [7.59, 2.71, 6.08], [8.73, 1.77, 3.79], [0.42, 3.33, 4.31], [5.01, 3.4, 0.6], [5.53, 4.92, 5.91], [6.78, 9.53, 2.72], [5.93, 9.4, 7.72], [9.99, 5.36, 10.24], [9.95, 10.5, 9.33], [10.37, 2.45, 0.9]], "O": [[9.67, 5.41, 6.29], [5.96, 2.37, 6.46], [10.39, 4.81, 8.63], [7.44, 1.32, 0.24], [9.02, 9.66, 0.09], [5.87, 9.58, 9.6], [2.02, 0.75, 5.15], [3.49, 2.23, 6.87], [10.54, 0.59, 1.42], [2.98, 5.89, 2.32], [8.47, 1.17, 5.59], [5.3, 1.52, 8.76], [7.08, 2.46, 4.13], [4.56, 1.85, 3.3], [5.36, 10.22, 1.97], [9.24, 6.87, 0.13], [8.87, 0.33, 8.11], [5.07, 7.92, 7.44], [5.53, 6.58, 2.54], [0.67, 7.19, 7.77], [5.56, 6.64, 9.75], [4.16, 8.04, 0.92], [7.85, 6.32, 3.84], [1.28, 2.85, 1.7], [4.93, 4.1, 4.45], [0.65, 7.12, 3.83], [7.16, 8.38, 1.22], [9.96, 9.69, 6.02], [9.3, 3.69, 4.29], [2.04, 9.06, 6.52], [2.58, 0.78, 9.85], [2.94, 8.15, 8.87], [1.22, 8.26, 1.42], [0.03, 1.67, 3.83], [1.16, 5.14, 0.31], [8.82, 2.28, 1.97], [3.37, 7.91, 3.55], [6.13, 3.5, 2.0], [0.82, 9.69, 3.62], [2.76, 0.33, 2.09], [7.98, 5.53, 8.51], [1.95, 3.26, 9.08], [9.4, 8.36, 2.37], [1.29, 3.25, 5.86], [1.2, 1.26, 7.57], [0.77, 9.48, 9.03], [5.5, 6.55, 5.21], [9.25, 3.9, 0.33], [7.35, 9.5, 6.74], [3.45, 4.17, 0.5], [2.76, 6.34, 5.66], [5.17, 5.22, 7.65], [0.01, 1.61, 9.81], [6.28, 8.57, 4.03], [8.67, 3.15, 7.41], [8.05, 0.1, 2.9], [4.81, 10.46, 6.8], [2.87, 5.59, 8.79], [7.23, 4.52, 5.82], [4.74, 1.63, 0.68], [1.41, 4.61, 3.6], [6.37, 3.89, 10.19]], "Si": [[6.38, 6.94, 3.92], [2.03, 1.87, 6.31], [1.53, 1.69, 9.11], [8.66, 10.43, 6.59], [8.81, 8.2, 0.88], [9.06, 4.67, 7.66], [4.89, 1.47, 7.21], [1.56, 8.46, 7.99], [4.29, 0.84, 2.08], [0.4, 8.31, 2.8], [4.02, 7.14, 2.28], [5.69, 3.02, 3.57], [2.37, 4.57, 9.9]], "Y": [[4.08, 8.38, 5.57], [2.41, 9.41, 0.13], [1.32, 5.37, 6.97]]}}, "density": {"method": "The volume that VASP's r²SCAN+rVV10 gave after the learned potential's quench.", "known_error": "It was 4% from the measured density (root mean square) in 45 oxide glasses and dense films.", "g_per_cm3": 3.07}, "thermal_conductivity": {"method": "Calculated by the harmonic theory of Allen and Feldman, in r²SCAN+rVV10 without spin, by our plane-wave PAW DFT code. That relaxed the cell's atoms again at its volume, to 0.003 eV/Å, and found its force constants by perturbation theory, at 500 eV and Γ. They were interpolated to 4×4×4 wavevectors, with the long-ranged forces of the Born charges. A mode's diffusivity sums its couplings to the others by the heat flux, and we gave that sum's delta function a Gaussian's standard deviation of 1.5 meV, which is four spacings of the lower half of the modes. The modes have Bose–Einstein statistics, and the structure is frozen at every temperature. Anharmonicity, the long free paths of sound waves, any electrons' heat and a film's interfaces are left out.", "known_error": "It usually reads low, and it failed its check on films. For about 55 bulk oxide glasses at room temperature, it gave a median 0.8 of the measured value, and 0.65 to 1.1 for eight in ten. About a quarter of those were measured as diffusivities, which we multiplied by our own heat capacities. For 19 oxide and nitride films the median was 0.8 too, but that range was 0.5 to 1.6, and it predicted the changes between one laboratory's films no better than assuming none. In–Zn and In–Ga–Zn oxides read 0.45 to 0.75, and no oxide of Hf or Zr could be checked. Other temperatures are nearly unchecked, and the cold values can be much lower still, as Si₃N₄'s was at 100 K.", "at_300_k_w_per_m_k": 1.13, "along_x_y_and_z_at_300_k_w_per_m_k": [1.16, 1.16, 1.08], "by_temperature_w_per_m_k": {"100 K": 0.487, "150 K": 0.73, "200 K": 0.908, "250 K": 1.04, "300 K": 1.13, "400 K": 1.26, "500 K": 1.33, "600 K": 1.38}}, "dielectric_response": {"method": "Perturbation theory in r²SCAN+rVV10 by our DFT code, on a shifted 2×2×2 mesh, with the ions' part from the harmonic modes at Γ. One soft mode can dominate that part in a cell.", "known_error": "These weren't themselves checked against measurements. In 356 oxide cells both constants were a median 2% above those of a method in VASP, whose static constant erred by about 25% against measured oxides. That one was 1.6 to 1.8 times too high for five of nine films with much La or Zr, and only 0.4 to 0.6 of the four highest measured constants, those of Nb₂O₅, SrTa₂O₆, LaLuO₃ and a bismuth borate.", "electronic_dielectric_constant": 2.69, "static_dielectric_constant": 7.48, "mean_born_charges_e": {"Al": 2.79, "O": -1.78, "Si": 3.17, "Y": 3.64}}, "run_times": ["r²SCAN+rVV10 relaxation, perturbation theory with a field and Allen–Feldman sums in our DFT code (99 atoms): 324 s on 16 vCPUs (AMD EPYC)."]}